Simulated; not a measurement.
{"subject": "Diffusion of one Cr adatom at a B step (with a triangular microfacet) of Cu(111)", "series": ["Adatoms at a B step (with a triangular microfacet) of Cu(111), in which the adatom changes", "Cr adatoms at a B step (with a triangular microfacet) of metals' close-packed faces, in which the substrate's metal changes"], "substrate": "The cell has Cu₉₆ and one adatom, in 10.07 × 11.81 Å at 90°, and is 24.2 Å high. It was cut from the fcc crystal (a = 3.561 Å in r²SCAN+rVV10), with close-packed rows along x, and its lowest 48 atoms are held. The slab is the vicinal (3 3 2) face, whose straight steps have no kinks and lie only five or six rows apart. The clean slab was relaxed in each semilocal method, also from one random shake, which found nothing lower by over 0.02 eV. No other reconstruction was tried, whatever the real face does.", "method": {"r²SCAN+rVV10": "Plane-wave PAW in the DFT code, with a cutoff of 510 eV (the middle of a smooth one), 3 × 3 k-points centred on Γ, Gaussian smearing of 0.15 eV extrapolated to zero, and a dipole correction. Spin is collinear, with a free moment. Each site and saddle is converged to 0.03 eV/Å on DFT's own forces, and each saddle's DFT curvature along its path is negative or nearly zero, unless a doubt says otherwise. Forces had an SCF tolerance of 1e-6 eV an atom, which is looser than the default. Each energy had the default, and the program's search for lower electronic states.", "PBEsol": "Converged in the same way at its own lattice constant (+0.1%), with a cutoff of 420 eV. Its points began at r²SCAN+rVV10's, and it had no search of its own for other sites or paths.", "RPBE": "Converged in the same way at its own lattice constant (+3.2%), with a cutoff of 420 eV. Its points began at r²SCAN+rVV10's, and it had no search of its own for other sites or paths.", "search": "The learned potential PET-OMat-S v1.0.0, corrected to this case's 28 r²SCAN+rVV10 points, proposed the structures. From 17 unlike places it found 5 sites and traced 4 paths between sites, and 1 exchange with one surface atom, of which DFT followed the lowest if it came within about 0.6 eV of the hops. Every energy here is DFT's, but which sites a saddle joins, and the stability of each point in other directions, rest on that corrected potential.", "left_out": "The energies have no zero-point or thermal part, and no spin–orbit coupling. The cell is neutral, and the surface has no defects but those named."}, "known_errors": ["Against 5 measured barriers along steps, r²SCAN+rVV10's median error is 35% (0.27 eV), and against 10 measured Ehrlich–Schwoebel barriers it is 0.15 eV (120% of their mean size), with 0.68 eV the worst. PBEsol's are 39% and 136%, and RPBE's 30% and 98%. Always guessing the median measured value would err by 18% and 0.05 eV (44%), so both miss our marks. It was noticed afterwards that one measured descent probably counts from a trap at the step's brink. Counted so, r²SCAN+rVV10's median error falls to 0.10 eV (85%), which still misses. Real steps have kinks, at which descent can be easier. On flat faces, mostly of metals, r²SCAN+rVV10's barriers have a median error of 26% against 87 measurements, which misses our mark of 20%.", "Against 26 measured adsorption energies of metal atoms, nearly all on metals, r²SCAN+rVV10's median error is 26% (0.53 eV; always guessing the measured median gives 15%), and it binds too strongly in 21. That misses our mark of 10%.", "A harder search from other starts, begun on another potential, was made for 7 random cases of this sort (1 slower one had not ended, and may do worse). It changed none of 27 barriers by over 0.03 eV, and 1 more had a value in only one of the searches. Rearranged structures are only met by chance, and it met one over 0.1 eV below the usual search's lowest in none of those cases.", "In 4 random cases at steps, one more layer with a finer k-mesh and more vacuum changed barriers by a mean of 0.02 eV (4% of their mean size) and at most 0.05 eV, and adsorption energies by a mean of 0.01 eV (1% or less of their mean size) and at most 0.01 eV. It changed one case's Ehrlich–Schwoebel barriers by more, from +0.09 to -0.06 eV by a hop, and from -0.07 to -0.16 by exchange. Wider terraces weren't tried. "], "meanings": "An adsorption energy is from the clean slab and the free atom, and is negative where the atom binds. The terrace's hop runs along the step, between the first and second rows behind the edge's own. A barrier for descending counts from the lowest site at the brink, or from the terrace's if the brink has none. An Ehrlich–Schwoebel barrier is the descent's saddle less that of the terrace's hop. In an exchange the adatom takes the place of an atom of the edge, and pushes it out to the step's foot. Exchange on the terrace and along the foot isn't covered, though on some (100) faces it is the terrace's easier move.", "energies_eV": {"barrier for hopping on the terrace": {"r²SCAN+rVV10": 0.021, "PBEsol": 0.025, "RPBE": 0.017}, "barrier for hopping along the step's foot": {"r²SCAN+rVV10": 0.203, "PBEsol": 0.224, "RPBE": 0.196}, "barrier for descending by a hop": {"r²SCAN+rVV10": 0.535, "PBEsol": 0.582, "RPBE": 0.461}, "Ehrlich–Schwoebel barrier, by a hop": {"r²SCAN+rVV10": 0.541, "PBEsol": 0.575, "RPBE": 0.444}, "barrier for descending by exchange": {"r²SCAN+rVV10": 0.286, "PBEsol": 0.229, "RPBE": 0.21}, "Ehrlich–Schwoebel barrier, by exchange": {"r²SCAN+rVV10": 0.291, "PBEsol": 0.223, "RPBE": 0.193}, "energy at the step's foot, from the terrace": {"r²SCAN+rVV10": -0.643, "PBEsol": -0.711, "RPBE": -0.557}, "adsorption energy at the step's foot": {"r²SCAN+rVV10": -3.024, "PBEsol": -3.257, "RPBE": -2.44}}, "agreement_between_methods": ["The barrier for hopping along the step's foot spans 0.028 eV among these 3 methods, or 13% of their mean size.", "The adsorption energy at the step's foot spans 0.817 eV among these 3 methods, or 28% of their mean size.", "Of descent by a hop and descent by exchange, descent by exchange is lower in r²SCAN+rVV10, PBEsol and RPBE.", "They agree on the sign of each energy that more than one of them gives."], "rates_per_second": {"about": "At 25, 100, 250 and 400 °C, for crossing one copy of that saddle from the site that its barrier counts from, by transition-state theory with no tunnelling or recrossing. Every method takes r²SCAN+rVV10's prefactors, which treat the adatom alone, on a held slab, as a quantum harmonic oscillator. The prefactors haven't been checked against measurements, and an error of 0.1 eV in a barrier changes a rate 49-fold at 25 °C and 5.6-fold at 400 °C.", "hopping on the terrace": {"prefactor": "1.5e12, 1.5e12, 1.5e12, 1.5e12 (from vibrations of 2.0, 2.2 and 5.4 THz at the site, and 2.8 and 5.4 THz across the saddle)", "note": "The barrier is under 3 kT from 25 °C in r²SCAN+rVV10, PBEsol and RPBE. The motion is then no longer by separate hops, and the rate is only a scale.", "r²SCAN+rVV10": "6.8e11, 8.1e11, 9.7e11, 1.1e12", "PBEsol": "5.8e11, 7.1e11, 8.9e11, 1.0e12", "RPBE": "8.0e11, 9.1e11, 1.1e12, 1.2e12", "fastest_over_slowest": "1.4, 1.3, 1.2, 1.1"}, "hopping along the step's foot": {"prefactor": "2.1e12, 2.1e12, 2.1e12, 2.1e12 (from vibrations of 2.4, 3.9 and 5.0 THz at the site, and 4.5 and 5.2 THz across the saddle)", "r²SCAN+rVV10": "7.7e8, 3.8e9, 2.3e10, 6.3e10", "PBEsol": "3.4e8, 2.0e9, 1.4e10, 4.4e10", "RPBE": "1.0e9, 4.7e9, 2.7e10, 7.1e10", "fastest_over_slowest": "3, 2.4, 1.9, 1.6"}, "descending by a hop": {"prefactor": "1.8e12, 1.8e12, 1.8e12, 1.8e12 (from vibrations of 1.9, 2.3 and 5.4 THz at the site, and 2.6 and 4.9 THz across the saddle)", "r²SCAN+rVV10": "1.6e3, 1.0e5, 1.2e7, 1.7e8", "PBEsol": "2.6e2, 2.4e4, 4.3e6, 7.7e7", "RPBE": "2.8e4, 1.0e6, 6.4e7, 6.2e8", "fastest_over_slowest": "1.1e2, 43, 15, 8.1"}, "descending by exchange": {"prefactor": "1.5e12, 1.5e12, 1.5e12, 1.5e12 (assumed to be that for hopping on the terrace, so these rates may be tenfold off or more)", "r²SCAN+rVV10": "2.3e7, 2.1e8, 2.7e9, 1.1e10", "PBEsol": "2.1e8, 1.2e9, 9.6e9, 3.0e10", "RPBE": "4.4e8, 2.3e9, 1.5e10, 4.1e10", "fastest_over_slowest": "19, 11, 5.4, 3.7"}}, "sites_and_saddles_in_r²SCAN+rVV10": {"terrace site": {"nearest_neighbours_A": "1 Cu at 2.52, 1 Cu at 2.53, 1 Cu at 2.55", "distance_beyond_the_edge's_row_A": -2.86, "height_over_the_edge's_row_A": 2.11, "most_displaced_atom_of_the_slab": "Cu, by 0.05 Å", "adatom's_Bader_charge_e": 0.53, "adatom's_Hirshfeld_moment_muB": 4.6, "cell's_moment_muB": 4.81, "change_in_the_work_function_eV": -0.63, "atoms_around_the_adatom_A": "Cr 0.00 0.00 0.00; Cu -1.25 1.08 -1.91; Cu 0.04 -1.08 -2.29; Cu 1.32 1.08 -1.89; Cu -2.46 -1.06 -2.21; Cu 0.04 3.14 -1.55; Cu 2.54 -1.06 -2.22"}, "saddle on the terrace": {"energy_over_the_terrace_site_eV": 0.021, "nearest_neighbours_A": "2 Cu at 2.47, 1 Cu at 2.88, 1 Cu at 2.91", "distance_beyond_the_edge's_row_A": -3.2, "height_over_the_edge's_row_A": 2.1, "most_displaced_atom_of_the_slab": "Cu, by 0.09 Å", "adatom's_Bader_charge_e": 0.53, "adatom's_Hirshfeld_moment_muB": 4.6, "cell's_moment_muB": 4.82, "change_in_the_work_function_eV": -0.62, "adatom's_rough_share_of_the_motion_along_the_path": 0.99, "atoms_around_the_adatom_A": "Cr 0.00 0.00 0.00; Cu 0.63 -0.75 -2.26; Cu -0.69 1.46 -1.87; Cu 1.82 1.37 -1.75; Cu -1.88 -0.71 -2.11; Cu 0.59 3.51 -1.50; Cu 3.12 -0.72 -2.17; Cu -0.65 -2.86 -2.54; Cu -3.18 1.41 -1.79; Cu -0.66 0.37 -4.09"}, "site at the brink": {"energy_over_the_terrace_site_eV": 0.027, "nearest_neighbours_A": "1 Cu at 2.51, 1 Cu at 2.52, 1 Cu at 2.58", "distance_beyond_the_edge's_row_A": -1.52, "height_over_the_edge's_row_A": 2.1, "most_displaced_atom_of_the_slab": "Cu, by 0.05 Å", "adatom's_Bader_charge_e": 0.51, "adatom's_Hirshfeld_moment_muB": 4.62, "cell's_moment_muB": 4.78, "change_in_the_work_function_eV": -0.64, "atoms_around_the_adatom_A": "Cr 0.00 0.00 0.00; Cu -1.28 -0.26 -2.15; Cu 1.29 -0.26 -2.14; Cu 0.01 1.85 -1.80; Cu 0.01 -2.37 -2.44; Cu -2.49 1.84 -1.77; Cu 2.51 1.84 -1.77; Cu 0.01 0.88 -4.03"}, "saddle of the descent by a hop": {"energy_over_the_terrace_site_eV": 0.562, "nearest_neighbours_A": "2 Cu at 2.49", "distance_beyond_the_edge's_row_A": 1.02, "height_over_the_edge's_row_A": 1.85, "most_displaced_atom_of_the_slab": "Cu, by 0.03 Å", "adatom's_Bader_charge_e": 0.44, "adatom's_Hirshfeld_moment_muB": 4.87, "cell's_moment_muB": 4.96, "change_in_the_work_function_eV": -0.64, "adatom's_rough_share_of_the_motion_along_the_path": 0.98, "atoms_around_the_adatom_A": "Cr 0.00 0.00 0.00; Cu -1.28 -0.69 -2.02; Cu 1.29 -0.69 -2.02; Cu 0.00 -2.78 -2.27; Cu 0.00 0.52 -3.74; Cu -3.77 -0.67 -1.98; Cu 3.78 -0.68 -1.99"}, "saddle of the descent by exchange": {"energy_over_the_terrace_site_eV": 0.313, "nearest_neighbours_A": "1 Cu at 2.46, 2 Cu at 2.53", "distance_beyond_the_edge's_row_A": -0.76, "height_over_the_edge's_row_A": 1.74, "most_displaced_atom_of_the_slab": "Cu, by 0.89 Å", "adatom's_Bader_charge_e": 0.51, "adatom's_Hirshfeld_moment_muB": 4.45, "cell's_moment_muB": 4.64, "change_in_the_work_function_eV": -0.46, "adatom's_rough_share_of_the_motion_along_the_path": 0.25, "atoms_around_the_adatom_A": "Cr 0.00 0.00 0.00; Cu 0.00 1.94 -1.51; Cu 1.26 -1.10 -1.90; Cu -1.27 -1.10 -1.90; Cu 2.36 1.05 -1.54; Cu -2.37 1.05 -1.54; Cu 0.00 0.12 -3.70; Cu 0.00 -3.20 -2.25"}, "site at the step's foot": {"energy_over_the_terrace_site_eV": -0.643, "nearest_neighbours_A": "1 Cu at 2.57, 2 Cu at 2.58, 1 Cu at 2.66, 1 Cu at 2.67", "distance_beyond_the_edge's_row_A": 2.35, "height_over_the_edge's_row_A": 0.15, "most_displaced_atom_of_the_slab": "Cu, by 0.05 Å", "adatom's_Bader_charge_e": 0.58, "adatom's_Hirshfeld_moment_muB": 4.39, "cell's_moment_muB": 4.78, "change_in_the_work_function_eV": -0.24, "atoms_around_the_adatom_A": "Cr 0.00 0.00 0.00; Cu -1.26 1.05 -1.98; Cu 0.01 -1.11 -2.33; Cu 1.28 1.05 -1.98; Cu -1.24 -2.30 -0.52; Cu 1.26 -2.29 -0.52; Cu 0.01 3.13 -1.56; Cu -2.50 -1.09 -2.28; Cu 2.53 -1.09 -2.28"}, "saddle along the step's foot": {"energy_over_the_terrace_site_eV": -0.44, "nearest_neighbours_A": "1 Cu at 2.41, 1 Cu at 2.47, 2 Cu at 2.78", "distance_beyond_the_edge's_row_A": 2.32, "height_over_the_edge's_row_A": 0.16, "most_displaced_atom_of_the_slab": "Cu, by 0.19 Å", "adatom's_Bader_charge_e": 0.6, "adatom's_Hirshfeld_moment_muB": 4.4, "cell's_moment_muB": 4.74, "change_in_the_work_function_eV": -0.26, "adatom's_rough_share_of_the_motion_along_the_path": 0.95, "atoms_around_the_adatom_A": "Cr 0.00 0.00 0.00; Cu 0.00 1.15 -2.12; Cu 0.00 -2.41 -0.52; Cu 1.24 -1.06 -2.26; Cu -1.24 -1.06 -2.26; Cu 2.49 1.05 -1.91; Cu -2.50 1.05 -1.91; Cu 2.48 -2.25 -0.52; Cu -2.48 -2.25 -0.52; Cu 1.26 3.18 -1.58; Cu -1.27 3.18 -1.58"}}, "clean_surface": {"work_function_eV": {"r²SCAN+rVV10": 4.74, "PBEsol": 4.77, "RPBE": 4.43}}, "free_atom": {"moment_muB": {"r²SCAN+rVV10": 6.0, "PBEsol": 6.0, "RPBE": 6.0}}, "run_times": ["r²SCAN+rVV10 relaxation of a bulk metal in the DFT code (1 atoms): 8 s on 8 vCPUs (AMD EPYC).", "r²SCAN+rVV10 relaxation of a clean slab (96 atoms): 491 s on 16 vCPUs (AMD EPYC).", "search for sites and paths on the learned potential PET-OMat-S v1.0.0 (97 atoms): 250 s on 8 vCPUs (AMD EPYC).", "r²SCAN+rVV10 single points that steer the search in the DFT code, 7 runs (97 atoms): 333 to 1,324 s each on 16 vCPUs (AMD EPYC, AMD EPYC 9755, Intel Xeon).", "search for sites and paths on the learned potential PET-OMat-S v1.0.0, corrected to the DFT points so far, 4 runs (97 atoms): 143 to 363 s each on 8 vCPUs (AMD EPYC).", "r²SCAN+rVV10 points that settle a minimum, and its search for lower states, in the DFT code, 4 runs (97 atoms): 575 to 1,705 s each on 16 vCPUs (Intel Xeon).", "r²SCAN+rVV10 points that settle a saddle, and its search for lower states, in the DFT code, 4 runs (97 atoms): 818 to 3,214 s each on 16 vCPUs (AMD EPYC, Intel Xeon).", "r²SCAN+rVV10 single point of a clean slab, with the search for lower states, in the DFT code (96 atoms): 958 s on 16 vCPUs (Intel Xeon).", "r²SCAN+rVV10 states of a free atom in the DFT code (1 atoms): 31 s on 8 vCPUs (AMD EPYC).", "r²SCAN+rVV10 single points for the adatom's vibrations in the DFT code, 6 runs (97 atoms): 1,026 to 1,989 s each on 16 vCPUs (AMD EPYC, Intel Xeon).", "PBEsol relaxation of a bulk metal in the DFT code (1 atoms): 7 s on 8 vCPUs (AMD EPYC).", "PBEsol relaxation of a clean slab, 2 runs (96 atoms): 31 to 380 s each on 16 vCPUs (AMD EPYC).", "PBEsol single point of a clean slab, with the search for lower states, in the DFT code (96 atoms): 314 s on 16 vCPUs (AMD EPYC).", "PBEsol states of a free atom in the DFT code (1 atoms): 10 s on 8 vCPUs (AMD EPYC).", "PBEsol points that settle a minimum, and its search for lower states, in the DFT code, 3 runs (97 atoms): 450 to 2,122 s each on 16 vCPUs (AMD EPYC, Intel Xeon).", "PBEsol points that settle a saddle, and its search for lower states, in the DFT code, 4 runs (97 atoms): 410 to 988 s each on 16 vCPUs (AMD EPYC, Intel Xeon).", "RPBE relaxation of a bulk metal in the DFT code (1 atoms): 6 s on 8 vCPUs (AMD EPYC).", "RPBE relaxation of a clean slab, 2 runs (96 atoms): 41 to 372 s each on 16 vCPUs (AMD EPYC).", "RPBE single point of a clean slab, with the search for lower states, in the DFT code (96 atoms): 398 s on 16 vCPUs (AMD EPYC).", "RPBE states of a free atom in the DFT code (1 atoms): 10 s on 8 vCPUs (AMD EPYC).", "RPBE points that settle a minimum, and its search for lower states, in the DFT code, 3 runs (97 atoms): 402 to 775 s each on 16 vCPUs (AMD EPYC, Intel Xeon).", "RPBE points that settle a saddle, and its search for lower states, in the DFT code, 4 runs (97 atoms): 487 to 753 s each on 16 vCPUs (AMD EPYC)."]}